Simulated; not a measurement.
{"formula": "Cs2P2Se6", "space_group": "Immm", "property": "lattice thermal conductivity", "of": {"temperature_K": 600}, "method": {"name": "the phonons' Boltzmann equation with three-phonon, four-phonon and isotope scattering, and wave-like tunnelling between branches, on forces from r²SCAN+rVV10", "program": "The DFT code, phono3py 4.13 and FourPhonon 1.3, with our own scripts for the force constants", "known_error": "In our tests near 300 K, some in PBEsol, crystals that were too anharmonic for this method or had imaginary modes came out at 0.3 to 4 times the measured value."}, "notes": ["The crystal is taken as perfectly ordered, and any mixing of its elements on one kind of site, as in a solid solution, would usually lower the conductivity, and greatly if their masses differ widely.", "An element's sites are numbered in the order in which the structure lists them.", "Wavevectors q are in the reciprocal axes of the conventional cell.", "The remaining notes are on the crystal's structure and ground state.", "The gap in r²SCAN+rVV10 is typically 20 to 30% too narrow, by our tests."], "caution": "Some of these results are doubtful; see the notes after them.", "values": {"conductivity_W_per_m_K": null}, "structure": {"cell": {"a": 7.417, "b": 8.857, "c": 9.808}, "sites": [["Cs", "4g", 0, 0.2692, 0], ["P", "4i", 0, 0, 0.3383], ["Se", "4h", 0, 0.1902, 0.5], ["Se", "8m", 0.2471, 0, 0.2264]], "relaxed_in": "r²SCAN+rVV10", "starting_structure": "a calculated one, made by putting other elements into a structure from the Materials Project or the Crystallography Open Database and relaxing it with the learned potential PET-OMat"}, "ground_state": {"method": "r²SCAN+rVV10", "program": "dft", "energy_above_hull_meV_per_atom": 0, "magnetic_order": "none"}, "notes_on_the_results": {"notes": ["The conductivity isn't settled, since at 600 K the calculated widths of its phonons are on average 9.9% of their frequencies, and we trust this perturbation theory only up to 8%. Without four-phonon scattering, whose calculated rates are unsure once they are so high, the mean width would be 6.5%. The fitted force constants give no imaginary phonon.", "The solution itself came to 0.34 W/(m K), as a mean over directions. That and the figures below may be far off, and count as no values. In our tests, crystals that were too anharmonic mostly came out at 0.4 to 0.9 times their measured conductivities, but CuI at 4 times. The force constants were fitted to the forces in 128 randomly displaced supercells, with Born charges found by perturbation theory with r²SCAN.", "By direction, the solution came to 0.45 W/(m K) along a, 0.21 along b and 0.35 along c.", "The heat capacity is 1.26 MJ/(m³ K). In displacements as large as classical thermal motion's, the cubic forces are 29% of the harmonic ones. The strongest bonds set that figure, which says little of a loosely held atom. Over all the modes, most of which carry little heat, the phonons' widths are on average 9.9% of their frequencies, and would be 6.5% without four-phonon scattering. Four-phonon collisions make 27% of the scattering of those that carry the heat.", "Half of the heat is carried by phonons below 24 cm⁻¹, and nine tenths below 123, in a spectrum that reaches 521 and whose widest gap runs from 272 to 389. Half is carried by free paths of over 3.7 nm, in modes that hold 1.6% of the heat capacity. Half is carried by phonons that are faster than 1.5 km/s, and half by those that live longer than 2.1 ps. These medians follow whichever modes still carry the heat, so more scattering can raise them. Those figures are of the mean over directions. In the worst one, half of the heat is carried by modes that hold 0.37% of the heat capacity, and the carriers' velocities have a median component that way of 0.97 km/s, and their lifetimes a median of 3.9 ps. In the best, those are 1.2%, 1.7 km/s and 1.8 ps.", "By frequency, in steps of 50 cm⁻¹ from zero, the shares of the heat are 81, 7, 2, 0, 0, 0, 0, 1 and 6%, with 2% above 450. By branch, counted from the lowest at each wavevector, the first 6 carry 19, 29, 21, 8, 4 and 2%, and the other 24 together 16%.", "These are the 8 modes with the largest shares of the heat on this mesh of 882 wavevectors, each with its number of equivalent wavevectors, its frequency, speed and lifetime, and their joint share: branch 3 at q = (0, 0, 1/7), ×2, 12 cm⁻¹, 2.3 km/s, 22 ps, 2.7%; branch 2 at q = (0, 1/7, 1/7), ×4, 8 cm⁻¹, 1.1 km/s, 58 ps, 2.7%; branch 3 at q = (0, 1/7, 0), ×2, 11 cm⁻¹, 1.9 km/s, 22 ps, 2.1%; branch 3 at q = (1/9, 0, 1/7), ×4, 17 cm⁻¹, 2.6 km/s, 6.8 ps, 1.9%; branch 3 at q = (1/9, 1/7, 0), ×4, 16 cm⁻¹, 2.6 km/s, 6.3 ps, 1.9%; branch 3 at q = (1/9, 0, 0), ×2, 15 cm⁻¹, 2.9 km/s, 9.1 ps, 1.8%; branch 2 at q = (1/9, 0, 1/7), ×4, 12 cm⁻¹, 1.8 km/s, 13 ps, 1.6%; branch 27 at q = (1/9, 0, 1/7), ×4, 410 cm⁻¹, 5.3 km/s, 1.9 ps, 1.5%. The modes nearest Γ also stand for the longer waves that the mesh misses, so their shares, and those of the lowest frequencies, depend on the mesh. The four-phonon rates are sampled at random, so the lifetime and share of a mode that is scattered mostly that way can be far off.", "It would be 53% higher without four-phonon scattering, the same with one isotope of each element, and the same by relaxation times, which treat every collision as resisting the flow. Tunnelling between modes gives 34% of it, or 0.11 W/(m K), which is left out of the shares of the heat above. Our own correction for the longest sound waves, which phono3py's mesh samples poorly, gives 6% of the conductivity. In grains of 100 nm, whose walls scatter every phonon, it is 0.32 W/(m K), or 94% as much. That includes 0.11 W/(m K) of tunnelling, which was calculated again with the walls' scattering added to the modes' widths. Of the heat in those grains, tunnelling aside, half is carried below 26 cm⁻¹ and nine tenths below 142, and the lowest three branches carry 67%. With tunnelling, the conductivity within such a grain is 0.43 W/(m K) along a, 0.19 along b and 0.32 along c. Tunnelling isn't calculated again for the mean values without four-phonon scattering and with one isotope of each element, but is held at 0.11 W/(m K).", "By the fitted force constants, the lowest optical mode at Γ is 29 cm⁻¹, with 51% of its kinetic energy on Se (41% on Se2 and 10% on Se1) and 46% on Cs; and the lowest mode of the waves that double the cell, at q = (0, 1/2, 1/2), is 17 cm⁻¹, moving the atoms mostly along a, with 61% of its kinetic energy on Se (32% on Se1 and 29% on Se2) and 31% on Cs. Under 40 cm⁻¹ the fit can be off by tens of cm⁻¹, and can hide a weak instability. A mode can be low because its atoms are heavy, so these shares needn't show which atom is held most loosely.", "At 600 K its phonons are strongly damped. Heat then also shifts their frequencies, which is left out, and can change the value by a third or more.", "A separate calculation of its harmonic spectrum, by frozen waves, found no imaginary mode at its own wavevectors."]}, "run_times": {"this_property": ["Drawing of randomly displaced supercells: 1 s on 4 vCPUs (AMD EPYC).", "r²SCAN+rVV10 single point, 132 runs: from 6 s (30 atoms, 2×2×2 k-mesh) to 39 s (50 atoms, 6 k-points) on 16 vCPUs, summing to 29 min.", "r²SCAN DFPT permittivity and Born charges with their ground state (10 atoms, 96 k-points, further k-points of its own for the field's response): 42 s on 16 vCPUs (AMD EPYC).", "phono3py and FourPhonon, phonon Boltzmann transport with three-phonon scattering and randomly sampled four-phonon processes, after a fit of force constants to given forces (10 atoms, 882 three-phonon q-points): 2.9 min on 16 vCPUs (AMD EPYC).", "Together these used 8.6 vCPU-hours."]}}